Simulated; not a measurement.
{"film": "amorphous TiSi₂O₆", "gas": "Cl₂", "method": "Plane-wave PAW DFT in VASP 6.6.1, at Γ, in fixed periodic cells with one neutral molecule or atom of the gas. The learned potential PET-MAD-S 1.6, with D3, proposed the sites and paths, and chose the optimiser's steps. Any structure here was then relaxed on r²SCAN+rVV10's own forces, with a cutoff of 400 eV and VASP's standard PAW datasets for most non-metals. Those settings also gave the vibrations, and leave multiple bonds such as N₂'s about 1% too long. Energies are single points at those structures, with more accurate datasets and a cutoff of 600 eV, in r²SCAN+rVV10, rev-vdW-DF2, PBE0-D3(BJ) and r²SCAN. The last lacks long-range dispersion, and any of them may prefer another site or path than the first's. Spin is assumed to be absent. Energies have no zero-point or thermal term, unless they say so.", "cells": "The film is modelled by 5 periodic cells, with no surface, which were chosen from 8 for a low energy and a wide gap. They were quenched from the melt, with springs to keep hot anions from pairing: 3 by the learned potential NEP89, under 1 GPa, at a median of about 10 K/ps and 2 by the learned potential PET-MAD-S 1.6 at a median of about 300 K/ps. The learned potential PET-MAD-S 1.6 then annealed each briefly and kept whichever of 210 or more local disturbances lowered it, and r²SCAN+rVV10 relaxed it to zero stress. This case tried 5 of them, with their atoms relaxed again in VASP.", "check_against_measurements": "This case has no verdict of its own. r²SCAN+rVV10's medians, with zero-point energy, were compared with measurements by marks that were set beforehand. Plain, melt-quenched amorphous SiO₂ passes, against silica glass. For He, Ne, H₂, O₂, Ar and N₂ the barriers to diffusion are off by 0.11 eV (14%) on average, and the permeabilities, at 200 to 1,000 °C, by a factor of 5. With Kr too, the permeabilities' activation energies are off by 0.16 eV (19%). Ar's barriers are too high, and O₂'s and N₂'s too low. SiO₂ of ordinary density that was built by bond switching is too open: its permeabilities are about 30 times too high, and their activation energies just miss their mark of 25%. A looser set of four barriers to diffusion, whose real films may differ from these cells, is off by 44%, and misses its mark of 35%. He's in amorphous ZrSiO₄ is within 1%, and water's is too low by under 10% in SiO₂ and by about a quarter in porous SiCOH, but H₂'s in hydrogenated carbon is six times too high. Against membranes that probably have pores or defects, with no mark, the activation energies of He and H₂ in SiC:H are six to eight times too high, and in the most methylated SiCOH, He's is about 20% too high and CO₂'s a third of the measured one. So a deposited film may pass a gas far more easily than these cells do.", "known_errors": "These are of the barrier to permeation in r²SCAN+rVV10, with percentages of the values' mean size. A case's cells scatter by 0.42 eV (37%) on average, as a standard deviation, so a median of five is itself rough. In cells of 22 films, nearly all of light elements, eight k-points or single points in a second code (our DFT code) each moved it by under 0.01 eV (under 1%) on average. Relaxing at the final settings moved it by 0.02 eV (1%), mostly through one cell that fell by a fifth. In the learned potential, eight copies of the cell with one molecule lowered it by 0.04 eV (3%) on average, and by up to 0.12 eV, in the 20 that converged. A harder search from another seed gave the same value, to 0.03 eV, in 24 of 28 cells, a lower one in two, a higher one in one, and no path in one. ", "film_alone": {"atoms_in_a_cell": {"O": 72, "Si": 24, "Ti": 12}, "density_g_per_cm3": 2.49, "median_gap_at_Γ_eV": {"r²SCAN+rVV10": 3.71, "rev-vdW-DF2": 3.31, "PBE0-D3(BJ)": 5.78, "r²SCAN": 3.71}}, "definitions": "A cell's path is the lowest that was found on which the gas can go on without end, in any one direction, through the periodic film. A window is a narrow place between two voids, and a top is a maximum of the energy along a path. The barrier to permeation is the highest top's energy minus the free gas's, and is negative where the whole path lies below that. The barrier to diffusion is that top's energy minus the cell's lowest site's, for a gas that has come to equilibrium among the sites. The gas has to stay whole, with no new covalent bond, though it may bind to a metal's ion, and H₂O, NH₃, HF and H₂ to any cation. Nothing here includes pinholes, cracks, grain boundaries, pores wider than a cell or transport after a reaction, any of which can carry far more in a real film. The potential searched the windows, dropping any hop in which the gas reacts, and it alone shows that a path joins up. DFT converged those of its tops that could be the highest, and their rivals, and then relaxed to both sides of the highest. A ring is a loop of the film's bonds at that top. The gas is followed in straight lines from the top to the minima on both sides, and may cross the smallest ring well before or after the top, which counts only if that ring is still whole. A larger ring is also named if one was found around the gas at the top. A top's lowest vibration is taken for the one along the path, and is left out. The gas's vibrations are harmonic, with the film held. One whose force constant is negative or under 0.05 eV/Å² is listed as soft, and is raised to that wherever it's used. The film's strain energy is that of its atoms as they stand, with the gas taken away, minus the relaxed film's. Two of the film's atoms count as bonded up to 0.33 Å beyond their covalent radii's sum, but not a metal to a metal, Si or Ge, nor two cations that only share an edge. A bond is listed as broken or made only if their distance also changes by more than 0.5 Å.", "cells_with_a_value": 5, "doubts": ["Some of these results are doubtful; see the notes after them."], "median_barrier_to_permeation_eV": {"r²SCAN+rVV10": 1.77, "rev-vdW-DF2": 1.91, "PBE0-D3(BJ)": 1.89, "r²SCAN": 2.28}, "methods_with_dispersion_agree_on_that": {"on_the_sign": true, "spread_eV": 0.14, "as_a_percent_of_r²SCAN+rVV10's": 8}, "median_barrier_to_diffusion_eV": {"r²SCAN+rVV10": 2.34, "rev-vdW-DF2": 2.37, "PBE0-D3(BJ)": 2.38, "r²SCAN": 2.38}, "r²SCAN+rVV10's_medians_with_the_gas's_zero-point_energy_eV": {"permeation": 1.82, "diffusion": 2.36}, "rough_permeability": {"about": "By transition-state theory at each cell's highest top alone: (kT/h) × (q_top/q_gas) × exp(−E/kT) × L²/(3V) ÷ RT. E is the barrier to permeation with no zero-point energy, L the path's repeat and V the cell's volume. q_top is the partition function of the gas's vibrations there, less the lowest, and q_gas the free ideal gas's in a unit volume, both from the bottoms of their wells. Every method takes r²SCAN+rVV10's vibrations. For a dilute gas, the flux through a film is this times the difference in pressure, divided by the thickness. It leaves out other paths and tops, tunnelling, the film's own motion and any change in the film on heating. It's therefore uncertain by a power of ten at best, and by many where the barrier is high, the film is cold or the cells differ. At 25 °C the median cell's lowest site would be half full at about 1e3 Pa, above which the gas isn't dilute and this may not hold.", "median_log10_of_mol_per_m_s_Pa": {"25 °C": {"r²SCAN+rVV10": -47.2, "rev-vdW-DF2": -49.5, "PBE0-D3(BJ)": -49.3, "r²SCAN": -55.8}, "200 °C": {"r²SCAN+rVV10": -35.8, "rev-vdW-DF2": -37.2, "PBE0-D3(BJ)": -37.1, "r²SCAN": -41.2}, "400 °C": {"r²SCAN+rVV10": -30.0, "rev-vdW-DF2": -31.0, "PBE0-D3(BJ)": -30.9, "r²SCAN": -33.8}, "900 °C": {"r²SCAN+rVV10": -24.0, "rev-vdW-DF2": -24.5, "PBE0-D3(BJ)": -24.5, "r²SCAN": -26.1}}, "r²SCAN+rVV10's_in_each_cell": {"25 °C": [-50.2, -41.1, -52.7, -47.2, -45.1], "200 °C": [-37.6, -32.0, -39.1, -35.8, -34.6], "400 °C": [-31.2, -27.3, -32.2, -30.0, -29.2], "900 °C": [-24.6, -22.5, -25.1, -24.0, -23.6]}}, "by_cell": {"cell 1": {"search": "The potential tried 73 windows and relaxed 84 hops among 55 sites, in 50,803 force calls. The path repeats after 16.6 Å. DFT was run at 3 of its 9 tops, and at 11 of rival paths.", "highest_top": {"energy_above_the_free_gas_eV": {"r²SCAN+rVV10": 1.96, "rev-vdW-DF2": 2.12, "PBE0-D3(BJ)": 2.01, "r²SCAN": 2.45}, "r²SCAN+rVV10": {"it_is": "a converged saddle", "zero-point_energy_above_the_free_gas's_eV": 0.05, "gas's_wavenumbers_per_cm": [90, 220, 240, 260, 520], "gas's_bonds_Å": [1.985], "nearest_contacts_Å": "Cl···O 2.69, Cl···O 2.75, Cl···O 2.79, Cl···O 2.80, Cl···O 2.84, Cl···O 2.85", "gas's_Bader_charge": 0.01, "from_its_centre_to_the_untouched_film's_nearest_atom_Å": 1.86, "film's_largest_move_Å": "O 1.03", "film's_strain_energy_eV": 1.18, "film's_bonds_changed": "none", "gas's_atoms_from_its_centre_Å": "Cl 0.28 -0.81 -0.50; Cl -0.28 0.81 0.50", "film's_atoms_within_4_Å_of_that_centre": "O -0.48 -1.52 1.98; O 2.04 -0.55 1.59; O -2.47 -1.54 -0.24; O -0.41 2.09 -2.03; O 2.89 0.15 -0.79; Si 0.93 -1.11 2.63; O -1.45 -0.23 -2.62; Si -0.29 0.85 -3.03; O 1.26 0.29 -2.95; Si -2.19 -1.45 -1.87; Si 3.11 0.35 0.80; Ti -2.26 -1.74 1.73; O -2.98 2.01 -0.15; Ti -1.78 2.92 -1.19; Si 2.76 0.50 -2.35; O 2.98 1.91 1.18; O 0.69 0.05 3.72; O -1.50 -2.83 -2.32"}}, "barrier_to_diffusion_eV": {"r²SCAN+rVV10": 2.41, "rev-vdW-DF2": 2.45, "PBE0-D3(BJ)": 2.38, "r²SCAN": 2.43}, "the_step_across_that_top_in_r²SCAN+rVV10": {"gas's_move_Å": 5.2, "film's_largest_move_Å": 0.9, "smallest_ring_found_that_the_gas_passes_through": "TiSi₅O₆", "top_above_the_minima_on_its_two_sides,_at_the_relaxations'_settings_eV": [0.54, 2.0]}}, "cell 2": {"search": "The potential tried 74 windows and relaxed 79 hops among 50 sites, in 55,910 force calls. The path repeats after 11.8 Å. DFT was run at 2 of its 6 tops, and at 13 of rival paths.", "highest_top": {"energy_above_the_free_gas_eV": {"r²SCAN+rVV10": 1.4, "rev-vdW-DF2": 1.4, "PBE0-D3(BJ)": 1.67, "r²SCAN": 1.91}, "r²SCAN+rVV10": {"it_is": "a converged saddle", "zero-point_energy_above_the_free_gas's_eV": 0.05, "gas's_wavenumbers_per_cm": [130, 180, 200, 260, 530], "gas's_bonds_Å": [1.985], "nearest_contacts_Å": "Cl···O 2.69, Cl···O 2.76, Cl···O 2.76, Cl···O 2.84, Cl···O 2.91, Cl···O 2.95", "gas's_Bader_charge": 0.02, "from_its_centre_to_the_untouched_film's_nearest_atom_Å": 2.27, "film's_largest_move_Å": "O 0.95", "film's_strain_energy_eV": 0.89, "film's_bonds_changed": {"made": {"Ti–O": 2}}, "gas's_atoms_from_its_centre_Å": "Cl -0.40 -0.49 0.76; Cl 0.40 0.49 -0.76", "film's_atoms_within_4_Å_of_that_centre": "O 2.45 -0.03 1.01; O 1.65 -2.24 -0.33; O 0.50 1.47 2.37; O -1.47 2.42 0.45; O -2.76 -0.73 -0.66; Ti -2.71 1.12 -0.41; O -0.84 -2.83 -0.80; Si -1.98 -1.92 -1.51; Si 2.06 1.02 2.18; Si 2.60 -1.64 0.82; O -1.31 -1.08 -2.74; Ti -1.31 1.73 2.50; O -2.05 1.51 -2.17; Si 0.67 -3.43 -0.87; O -3.06 1.04 1.72; O 2.29 -2.30 2.30"}}, "barrier_to_diffusion_eV": {"r²SCAN+rVV10": 2.03, "rev-vdW-DF2": 1.91, "PBE0-D3(BJ)": 2.25, "r²SCAN": 2.11}, "the_step_across_that_top_in_r²SCAN+rVV10": {"gas's_move_Å": 6.5, "film's_largest_move_Å": 0.6, "smallest_ring_found_that_the_gas_passes_through": "Ti₂Si₄O₆", "top_above_the_minima_on_its_two_sides,_at_the_relaxations'_settings_eV": [1.71, 1.99]}}, "cell 3": {"search": "The potential tried 72 windows and relaxed 105 hops among 63 sites, in 59,784 force calls. The path repeats after 16.3 Å. DFT was run at 3 of its 20 tops, and at 8 of rival paths.", "highest_top": {"energy_above_the_free_gas_eV": {"r²SCAN+rVV10": 2.12, "rev-vdW-DF2": 2.23, "PBE0-D3(BJ)": 2.19, "r²SCAN": 2.66}, "r²SCAN+rVV10": {"it_is": "a converged saddle", "zero-point_energy_above_the_free_gas's_eV": 0.05, "gas's_wavenumbers_per_cm": [80, 180, 190, 260, 580], "gas's_bonds_Å": [1.949], "nearest_contacts_Å": "Cl···O 2.61, Cl···O 2.63, Cl···O 2.66, Cl···O 2.74, Cl···O 2.80, Cl···O 2.83", "gas's_Bader_charge": -0.02, "from_its_centre_to_the_untouched_film's_nearest_atom_Å": 2.2, "film's_largest_move_Å": "O 0.81", "film's_strain_energy_eV": 1.09, "film's_bonds_changed": {"broken": {"Ti–O": 2}, "made": {"Ti–O": 2}}, "gas's_atoms_from_its_centre_Å": "Cl -0.02 0.77 -0.60; Cl 0.02 -0.77 0.60", "film's_atoms_within_4_Å_of_that_centre": "O -1.93 -1.66 -1.20; O -2.68 0.83 0.38; O 0.95 -2.26 -1.51; O -1.31 0.17 2.69; Si -0.68 -2.67 -1.46; Si -2.29 1.21 1.90; O 2.81 -1.41 0.84; Ti -3.09 -0.23 -1.06; O 1.14 -1.27 2.92; O 1.61 2.69 -1.28; O 2.64 1.80 1.15; O 1.91 0.51 -2.77; Si 0.09 -0.16 3.48; O -1.49 2.64 1.89; Ti 2.52 -2.52 -0.57; O -2.47 0.58 -2.59; Si 1.61 2.09 -2.77; Si 2.70 -1.33 2.46; Si 2.55 2.97 0.01; O -0.73 -3.85 -0.32; O 0.93 1.18 3.67"}}, "barrier_to_diffusion_eV": {"r²SCAN+rVV10": 2.15, "rev-vdW-DF2": 2.12, "PBE0-D3(BJ)": 2.08, "r²SCAN": 2.17}, "the_step_across_that_top_in_r²SCAN+rVV10": {"gas's_move_Å": 1.7, "film's_largest_move_Å": 0.9, "smallest_ring_found_that_the_gas_passes_through": "Ti₃Si₅O₈", "larger_ring_found_around_the_gas_at_the_top": "Ti₄Si₅O₉", "top_above_the_minima_on_its_two_sides,_at_the_relaxations'_settings_eV": [0.95, 0.66]}}, "cell 4": {"search": "The potential tried 73 windows and relaxed 54 hops among 42 sites, in 35,268 force calls. The path repeats after 11.8 Å. DFT was run at 2 of its 6 tops, and at 8 of rival paths.", "highest_top": {"energy_above_the_free_gas_eV": {"r²SCAN+rVV10": 1.77, "rev-vdW-DF2": 1.91, "PBE0-D3(BJ)": 1.89, "r²SCAN": 2.28}, "r²SCAN+rVV10": {"it_is": "a converged saddle", "zero-point_energy_above_the_free_gas's_eV": 0.04, "gas's_wavenumbers_per_cm": [110, 170, 190, 270, 530], "gas's_bonds_Å": [1.973], "nearest_contacts_Å": "Cl···O 2.65, Cl···O 2.70, Cl···O 2.73, Cl···O 2.75, Cl···O 2.82, Cl···O 2.86", "gas's_Bader_charge": -0.02, "from_its_centre_to_the_untouched_film's_nearest_atom_Å": 1.96, "film's_largest_move_Å": "O 0.71", "film's_strain_energy_eV": 0.93, "film's_bonds_changed": "none", "gas's_atoms_from_its_centre_Å": "Cl 0.20 -0.88 0.39; Cl -0.20 0.88 -0.39", "film's_atoms_within_4_Å_of_that_centre": "O -0.16 -1.02 -2.35; O -2.59 0.56 0.94; O 2.27 0.85 -1.48; O -0.66 2.07 2.17; Ti 1.35 -0.02 -2.76; O -2.64 -0.61 -1.47; Si -1.86 1.01 2.31; O 1.47 0.27 2.91; O -1.37 -0.37 3.06; Si -1.72 -1.10 -2.69; O -1.89 -2.47 1.40; O 2.68 1.88 1.04; O 0.80 3.33 -0.41; Si 2.76 0.57 1.99; Si -3.49 0.01 -0.27; O 3.26 -0.72 1.15; Ti 2.43 2.62 -0.85; Ti -0.10 3.49 1.15; O 0.40 1.17 -3.78"}}, "barrier_to_diffusion_eV": {"r²SCAN+rVV10": 2.34, "rev-vdW-DF2": 2.37, "PBE0-D3(BJ)": 2.41, "r²SCAN": 2.38}, "the_step_across_that_top_in_r²SCAN+rVV10": {"gas's_move_Å": 3.7, "film's_largest_move_Å": 0.6, "smallest_ring_found_that_the_gas_passes_through": "Ti₄Si₅O₉", "top_above_the_minima_on_its_two_sides,_at_the_relaxations'_settings_eV": [1.98, 0.26]}}, "cell 5": {"search": "The potential tried 71 windows and relaxed 30 hops among 44 sites, in 25,904 force calls. The path repeats after 11.8 Å. DFT was run at 2 of its 4 tops, and at 0 of rival paths.", "highest_top": {"energy_above_the_free_gas_eV": {"r²SCAN+rVV10": 1.63, "rev-vdW-DF2": 1.82, "PBE0-D3(BJ)": 1.76, "r²SCAN": 2.13}, "r²SCAN+rVV10": {"it_is": "a converged saddle", "zero-point_energy_above_the_free_gas's_eV": 0.05, "gas's_wavenumbers_per_cm": [180, 200, 210, 240, 520], "gas's_bonds_Å": [1.99], "nearest_contacts_Å": "Cl···O 2.75, Cl···O 2.77, Cl···O 2.80, Cl···O 2.81, Cl···O 2.82, Cl···O 2.83", "gas's_Bader_charge": -0.01, "from_its_centre_to_the_untouched_film's_nearest_atom_Å": 1.69, "film's_largest_move_Å": "O 1.10", "film's_strain_energy_eV": 0.9, "film's_bonds_changed": "none", "gas's_atoms_from_its_centre_Å": "Cl -0.90 0.27 -0.31; Cl 0.90 -0.27 0.31", "film's_atoms_within_4_Å_of_that_centre": "O -0.04 1.76 2.01; O -1.33 -0.57 2.29; O 0.64 2.60 -0.60; O -0.57 -2.69 0.69; O -1.30 -2.04 -1.75; Si 0.80 2.71 1.02; O 1.96 0.85 -2.21; Si 0.91 2.07 -2.12; Si -0.40 -3.03 -0.86; Si -1.07 0.88 2.91; Si -1.11 -2.18 2.12; O -0.52 1.64 -2.76; O 1.16 -2.95 -1.27; O 3.22 -1.23 -1.27; Si -2.88 -1.69 -1.54; O 2.40 2.48 1.28; O -3.24 -0.09 -1.81"}}, "barrier_to_diffusion_eV": {"r²SCAN+rVV10": 2.34, "rev-vdW-DF2": 2.44, "PBE0-D3(BJ)": 2.41, "r²SCAN": 2.42}, "the_step_across_that_top_in_r²SCAN+rVV10": {"gas's_move_Å": 5.2, "film's_largest_move_Å": 1.2, "smallest_ring_found_that_the_gas_passes_through": "Si₇O₇", "top_above_the_minima_on_its_two_sides,_at_the_relaxations'_settings_eV": [0.23, 1.83]}}}, "notes_on_the_results": {"doubts": ["The gas broke up or bonded to the film in 28 of the learned potential's 1182 relaxations to a site. Those runs are left out. Many starts force it into tight places, so that share isn't a likelihood. Such a reaction could hold it more tightly, or carry it through in another form. A path also has to go round any hop in which it reacts, which can make the barrier far higher.", "At cell 3's highest top, the film has settled 0.09 eV below its first form, even with the gas taken out, so that energy counts from the settled film.", "The search in cell 3 stopped at its limit, so a lower path is more likely to have been missed there.", "At cell 3's lowest site, the film has settled 0.09 eV below its first form, even with the gas taken out, so that energy counts from the settled film."]}, "run_times": ["r²SCAN+rVV10 relaxation and vibrations of the free gas, in VASP (2 atoms): 328 s on 16 vCPUs (AMD EPYC).", "single points in r²SCAN+rVV10, then rev-vdW-DF2, then r²SCAN, then PBE0-D3(BJ), in VASP, 18 runs (2 to 110 atoms): 321 to 5,145 s each on 16 vCPUs (AMD EPYC, Intel Xeon).", "r²SCAN+rVV10 relaxation of the film alone, in VASP, 12 runs (108 atoms): 319 to 3,994 s each on 16 vCPUs (AMD EPYC, Intel Xeon).", "the search for sites and paths with the learned potential PET-MAD-S 1.6, 5 runs (110 atoms): 3,118 to 10,481 s each on 16 vCPUs (AMD EPYC).", "r²SCAN+rVV10 relaxation of the gas at a site, in VASP, 13 runs (110 atoms): 292 to 1,002 s each on 16 vCPUs (AMD EPYC, Intel Xeon).", "r²SCAN+rVV10 search for the saddle at a top, in VASP, 52 runs (110 atoms): 577 to 3,382 s each on 16 vCPUs (AMD EPYC, Intel Xeon).", "r²SCAN+rVV10 relaxations from both sides of the highest top, in VASP, 5 runs (110 atoms): 1,682 to 3,857 s each on 16 vCPUs (AMD EPYC, Intel Xeon).", "single points in r²SCAN+rVV10, in VASP, 10 runs (108 atoms): 392 to 728 s each on 16 vCPUs (AMD EPYC, Intel Xeon).", "r²SCAN+rVV10 vibrations of the gas in the held film, in VASP, 10 runs (110 atoms): 1,201 to 2,559 s each on 16 vCPUs (AMD EPYC, Intel Xeon)."]}